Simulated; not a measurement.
{"material": "amorphous Si₆₅P₁₅Ca₁₀Y₁₀ oxide", "family": "silicate glasses and oxynitrides", "design": {"base": "Si", "second": "Y", "second_percent": 10, "third": "Ca", "third_percent": 10, "fourth": "P", "fourth_percent": 15, "nitrogen": 0}, "nominal_atomic_percent": {"Ca": 3.42, "O": 65.81, "P": 5.13, "Si": 22.22, "Y": 3.42}, "method": "One cell of this glass, which learned potentials quenched from the melt and DFT then relaxed. One cell's values scatter about the glass's. Springs kept the hot anions from pairing. So fast a quench leaves more disorder than a real glass has, and the composition may really crystallise or unmix. VASP then calculated the cells in r²SCAN+rVV10 at one k-point, without spin. A cell counts as relaxed if no force is over 0.15 eV/Å. A learned potential proposes how the ions follow a strain or a field, and directions in which it slides are pinned. That can leave one cell's modulus a fifth too high. The moduli are Voigt's averages, an upper bound. Neighbours are counted within 1.32 times the cation's usual distance to its three nearest anions, and their means are over the cations. The mean bond length averages each kind of bond's median. The formation energy is from the elements' crystals and molecules, whose runs had their own cutoff and k-meshes, with no correction. The electrons' responses are plain r²SCAN's. The spectrum is of independent electrons on a finer mesh, with the empty bands raised by HSE06's shift. Tauc's line is fitted where α is 30,000 to 200,000 per cm, and no gap is given where it ends well below the cells' lowest transitions. The index is at 633 nm, from ε∞ in a finite field, with that spectrum's dispersion.", "check_against_measurements": {"summary": "Against measurements on dense films and bulk glasses of oxides and oxynitrides, this method's mean error, and its root-mean-square error in a change, were: density 1% low and 5% (45 cases); Young's modulus 18% low and 21% (29 cases); index 1% high and 3% (34 cases); dielectric constant κ 3% low and 37% (76 cases); Tauc gap 13% low and 23% (31 cases, and 1 with no value). Over amorphous materials of all sorts, they were 1% high and 2% for 50 bond lengths, and 1% high and 13% for 53 coordination numbers. No formation energy or thermal conductivity was compared.", "properties": {"density": {"bar": "met", "least_change_taken_as_resolved": "12%"}, "Young's modulus": {"bar": "missed, with an error in a change of 21% (23% among films), against a bar of 11% and 64% for predicting no change", "least_change_taken_as_resolved": "26%"}, "refractive index": {"bar": "missed, with an error in a change of 4.1% among films, against a bar of 3.5% and 19% for predicting no change", "least_change_taken_as_resolved": "7%"}, "dielectric constant κ": {"bar": "missed, with an error in a change of 37% (45% among films), against a bar of 15% and 90% for predicting no change", "least_change_taken_as_resolved": "45%"}, "Tauc gap": {"bar": "missed, with an error in a change of 23%, against a bar of 9% and 39% for predicting no change", "least_change_taken_as_resolved": "26%"}, "mean bond length": {"bar": "missed, with an error in a change of 2.7% among films, against a bar of 2% and 22% for predicting no change", "least_change_taken_as_resolved": "4%"}, "mean coordination number": {"bar": "missed, with an error in a change of 13% (15% among films), against a bar of 10% and 69% for predicting no change", "least_change_taken_as_resolved": "17%"}}}, "atoms_in_the_cell": {"Ca": 3, "O": 64, "P": 5, "Si": 22, "Y": 3}, "density_g_per_cm3": 2.492, "youngs_modulus_gpa": 62.238, "mean_coordination": 4.273, "mean_bond_length_angstrom": 1.767, "formation_energy_ev_per_atom": -2.966, "static_dielectric_constant": 4.902, "refractive_index": 1.515, "tauc_gap_ev": 6.689, "bulk_modulus_gpa": 43.077, "shear_modulus_gpa": 24.713, "electronic_dielectric_constant": 2.267, "hse06_gap_between_levels_at_gamma_ev": 5.399, "failures": [], "structure_from_the_learned_potential": {"cubic_cell_side_angstrom": 11.339, "positions_angstrom": {"Ca": [[7.349, 4.332, 1.722], [0.607, 6.812, 7.664], [6.955, 2.68, 9.858]], "O": [[4.137, 9.347, 10.395], [4.71, 10.498, 4.227], [1.448, 2.241, 3.374], [2.595, 10.013, 6.371], [10.522, 8.374, 8.204], [0.886, 0.912, 0.299], [8.116, 3.883, 3.692], [4.177, 3.746, 2.141], [4.807, 7.421, 0.555], [3.218, 2.139, 0.264], [10.969, 7.894, 10.861], [2.447, 4.599, 3.995], [1.34, 0.303, 5.006], [1.444, 9.588, 0.498], [8.006, 0.099, 11.199], [9.363, 6.477, 9.431], [8.836, 9.147, 10.133], [6.385, 6.347, 2.203], [6.16, 7.956, 9.855], [8.328, 4.269, 9.296], [9.068, 8.198, 5.655], [9.051, 10.488, 4.419], [6.048, 9.608, 0.506], [6.511, 10.125, 8.427], [3.854, 6.319, 2.526], [6.801, 3.823, 6.019], [10.019, 0.092, 9.431], [4.631, 0.097, 7.548], [1.651, 8.499, 9.348], [1.241, 2.768, 9.818], [10.569, 1.753, 7.418], [6.002, 1.0, 1.373], [11.271, 4.222, 7.921], [6.658, 8.885, 5.001], [7.982, 2.545, 0.551], [5.531, 0.649, 9.805], [1.429, 5.416, 9.547], [4.279, 7.909, 5.142], [4.637, 8.361, 7.697], [2.686, 0.396, 9.854], [10.312, 10.496, 0.548], [7.189, 6.301, 5.247], [2.847, 4.676, 0.099], [5.051, 5.892, 6.678], [5.112, 8.459, 2.777], [5.117, 4.857, 4.298], [3.789, 6.281, 9.648], [9.434, 3.662, 6.033], [8.042, 1.604, 5.014], [3.233, 2.472, 5.316], [10.42, 1.299, 4.005], [2.033, 6.976, 0.077], [9.459, 10.683, 6.932], [0.707, 3.313, 5.668], [0.689, 11.08, 2.545], [5.391, 3.704, 11.124], [10.535, 4.448, 10.46], [2.526, 6.925, 6.826], [11.309, 9.444, 5.501], [0.633, 10.98, 7.583], [6.917, 1.247, 7.872], [8.557, 5.484, 0.242], [8.375, 0.671, 2.463], [7.21, 7.812, 7.402]], "P": [[2.658, 5.882, 10.474], [5.935, 0.26, 8.376], [5.133, 7.091, 2.078], [5.338, 8.61, 10.999], [9.084, 5.149, 10.238]], "Si": [[9.686, 9.688, 5.663], [7.593, 1.116, 1.112], [0.416, 4.107, 9.471], [4.04, 7.185, 6.594], [1.083, 10.436, 6.095], [3.881, 4.839, 3.293], [0.476, 10.832, 0.958], [7.523, 7.765, 5.796], [1.969, 3.174, 4.645], [5.176, 8.99, 4.347], [1.184, 8.284, 10.855], [8.891, 0.705, 3.97], [6.042, 5.182, 5.59], [8.103, 3.266, 5.128], [9.259, 10.624, 10.654], [0.585, 0.911, 3.655], [4.03, 3.58, 0.524], [1.97, 1.578, 10.652], [10.435, 0.209, 7.885], [10.796, 3.192, 6.704], [6.138, 8.541, 8.315], [9.903, 8.024, 9.605]], "Y": [[4.574, 0.048, 0.266], [3.786, 0.459, 5.558], [2.926, 9.965, 8.578]]}}, "structure_relaxed_by_dft": {"cubic_cell_side_angstrom": 11.331, "positions_angstrom": {"Ca": [[7.379, 4.312, 1.67], [0.58, 6.843, 7.64], [6.899, 2.748, 9.813]], "O": [[4.14, 9.341, 10.407], [4.666, 10.45, 4.231], [1.444, 2.25, 3.355], [2.599, 10.013, 6.375], [10.509, 8.42, 8.196], [0.896, 0.922, 0.276], [8.067, 3.855, 3.666], [4.101, 3.728, 2.177], [4.799, 7.436, 0.598], [3.229, 2.152, 0.239], [10.969, 7.888, 10.838], [2.406, 4.621, 4.025], [1.34, 0.308, 4.994], [1.45, 9.594, 0.479], [7.971, 0.059, 11.195], [9.417, 6.457, 9.373], [8.809, 9.112, 10.14], [6.359, 6.255, 2.174], [6.161, 7.947, 9.9], [8.35, 4.263, 9.227], [9.06, 8.191, 5.66], [9.04, 10.467, 4.377], [6.034, 9.613, 0.545], [6.51, 10.112, 8.473], [3.844, 6.319, 2.546], [6.792, 3.808, 6.015], [9.982, 0.072, 9.414], [4.68, 0.097, 7.523], [1.653, 8.507, 9.319], [1.259, 2.776, 9.781], [10.532, 1.761, 7.43], [5.991, 1.038, 1.362], [11.266, 4.228, 7.893], [6.628, 8.903, 5.111], [7.991, 2.533, 0.473], [5.521, 0.678, 9.786], [1.439, 5.425, 9.533], [4.276, 7.858, 5.17], [4.663, 8.348, 7.717], [2.701, 0.401, 9.825], [10.308, 10.496, 0.531], [7.161, 6.308, 5.264], [2.853, 4.692, 0.093], [5.05, 5.863, 6.724], [5.202, 8.391, 2.836], [5.079, 4.857, 4.329], [3.808, 6.279, 9.642], [9.417, 3.657, 6.001], [8.034, 1.587, 5.002], [3.228, 2.478, 5.304], [10.411, 1.294, 4.0], [2.046, 6.986, 0.06], [9.433, 10.69, 6.892], [0.691, 3.269, 5.662], [0.694, 11.082, 2.529], [5.406, 3.744, 11.187], [10.532, 4.434, 10.426], [2.527, 6.926, 6.887], [11.301, 9.45, 5.484], [0.614, 10.991, 7.564], [6.981, 1.22, 7.897], [8.534, 5.487, 0.168], [8.373, 0.7, 2.435], [7.242, 7.782, 7.46]], "P": [[2.669, 5.89, 10.456], [5.964, 0.26, 8.377], [5.141, 7.053, 2.1], [5.334, 8.613, 11.03], [9.095, 5.139, 10.176]], "Si": [[9.676, 9.682, 5.635], [7.584, 1.121, 1.08], [0.43, 4.115, 9.44], [4.044, 7.162, 6.64], [1.086, 10.438, 6.088], [3.845, 4.842, 3.322], [0.479, 10.836, 0.941], [7.52, 7.757, 5.843], [1.954, 3.171, 4.641], [5.17, 8.954, 4.392], [1.191, 8.292, 10.831], [8.883, 0.698, 3.944], [6.026, 5.173, 5.605], [8.082, 3.248, 5.109], [9.233, 10.6, 10.644], [0.586, 0.916, 3.645], [4.019, 3.593, 0.554], [1.981, 1.585, 10.619], [10.402, 0.207, 7.87], [10.77, 3.185, 6.693], [6.159, 8.524, 8.355], [9.897, 8.022, 9.588]], "Y": [[4.57, 0.069, 0.261], [3.797, 0.472, 5.55], [2.959, 9.954, 8.564]]}}, "run_times": ["melt and quench on the learned potential PET-MAD-S 1.6 (with VASP's single points, to correct its pressure), 6 runs (97 to 103 atoms): 5,949 to 8,069 s each on 4 vCPUs (AMD EPYC).", "r²SCAN+rVV10 relaxation in VASP, 6 runs (97 to 103 atoms): 403 to 2,114 s each on 16 vCPUs (AMD EPYC).", "r²SCAN response to a field in VASP, 4 runs (97 to 103 atoms): 1,231 to 2,361 s each on 16 vCPUs (AMD EPYC).", "r²SCAN+rVV10 force constants in VASP, 4 runs (97 to 103 atoms): 537 to 1,194 s each on 16 vCPUs (AMD EPYC, Intel Xeon).", "r²SCAN+rVV10 elastic constants in VASP, 6 runs (97 to 103 atoms): 746 to 1,258 s each on 16 vCPUs (AMD EPYC, Intel Xeon).", "HSE06 levels in VASP, 4 runs (97 to 103 atoms): 169 to 257 s each on 16 vCPUs (AMD EPYC, Intel Xeon).", "r²SCAN optical spectrum in VASP, 4 runs (97 to 103 atoms): 485 to 835 s each on 16 vCPUs (AMD EPYC).", "r²SCAN response to a field in VASP (again, by damped steps, as the Born charges had missed their sum rule), 2 runs (97 to 102 atoms): 2,901 to 3,381 s each on 16 vCPUs (AMD EPYC)."]}